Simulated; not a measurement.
{"formula": "Ca2NbMoO6", "space_group": "C2/m", "property": "refractive index and optical absorption", "method": {"name": "r²SCAN+U by independent particles, moved to HSE06's gap, without excitons, local fields, phonons or spin–orbit coupling", "program": "dft", "known_error": "We have no test on magnets, and in our tests on 54 other crystals with direct gaps over 1.2 eV, it missed the refractive index measured below the gap by 3% on average."}, "notes": ["In a magnet one shift for all transitions is crude, and those within an ion's own shell, which colour many such crystals, are missing. Its magnetic order, with its orbitals, has less symmetry than the given structure, and so adds to any difference between polarisations. Domains, or warmth, would average that part out.", "The onsets share the error of HSE06's gap. In our one test on a magnet of a 4d or 5d metal HSE06's gap was about 2 eV wider than the measured one, and in 44 magnetic insulators of 3d metals it missed by 0.7 eV on average.", "The remaining notes are on the crystal's structure and ground state.", "A non-collinear magnetic order, of which none was calculated, may be lower.", "The gap in r²SCAN+U may be too narrow, but a U on Mo or W can also open a gap in a crystal that is really a metal.", "r²SCAN+U can choose the wrong magnetic order, or give one to a crystal that really has none."], "caution": "Some of these results are doubtful; see the notes after them.", "values": {"refractive_index_at_long_wavelengths": 2.35, "electronic_permittivity": 5.53, "refractive_index_at_589_nm": 2.65, "refractive_index_at_589_nm_by_polarisation": {"nearly perpendicular to the bc plane": 2.58, "at 40° from b": 2.67, "at 40° from c": 2.71}, "birefringence_at_long_wavelengths": 0.046, "birefringence_at_589_nm": 0.124, "abbe_number": null, "onset_of_direct_absorption_at_1_per_μm_eV": 2.44, "onset_above_band_gap_eV": 0.59, "onset_of_direct_absorption_at_10_per_μm_eV": 2.61, "direct_absorption_at_589_nm_per_μm": 0, "efficiency_of_an_ideal_solar_cell_0.5_μm_thick_by_direct_absorption_percent": 10.4}, "structure": {"cell": {"a": 9.619, "b": 5.617, "c": 5.599, "beta": 125.11}, "sites": [["Ca", "4i", 0.2505, 0, 0.772], ["Nb", "2a", 0, 0, 0], ["Mo", "2d", 0, 0.5, 0.5], ["O", "4i", 0.2403, 0, 0.3474], ["O", "8j", 0.0598, 0.2451, 0.8186]], "relaxed_in": "r²SCAN+U (U = 2.7 eV on Mo)", "starting_structure": "a calculated one from the Alexandria database"}, "ground_state": {"method": "r²SCAN+U", "program": "dft", "energy_above_hull_meV_per_atom": 0, "magnetic_order": "antiferromagnetic"}, "notes_on_the_results": {"notes": ["Every transition is moved down by 0.09 eV, which makes the least direct gap 2.11 eV, as in HSE06. The band gap in HSE06 is 1.85 eV, and without phonons nothing is absorbed between the two.", "The transition across r²SCAN+U's least direct gap is forbidden or nearly so: its Kane energy 2|p|²/m is under 0.01 eV. The first transition at that point whose mean Kane energy is 1 eV or more lies 2.36 eV higher.", "Direct absorption that is under 1 per μm, but can still matter in a thick piece, begins at the least direct gap of 2.11 eV.", "Some polarisation reaches 1 per μm at 2.38 eV, and at 2.52 eV all of them do, a spread of 0.14 eV. The first polarisation lies at 26° from b and the last at 29° from a, 76° apart.", "Up to 9 eV, the mean ε₂, smoothed, has peaks of 9.2 at 2.8 eV, 6.6 at 5.2 eV and 5.9 at 8.1 eV.", "The mean index rises by 0.7927 from 656 to 486 nm, for an Abbe number of 2.1, which doesn't count, since the crystal absorbs at or near those wavelengths.", "Sunlight (AM1.5G) offers 18.2 mA/cm² above the band gap of 1.85 eV, of which a film 500 nm thick on a mirror, with no reflection at its front, absorbs 7.4 by direct transitions. With only the radiative loss of a perfect absorber with that gap, a film's efficiency would be 10.4%.", "HSE06 can hold up moments and open a false gap in a compound of a 4d or 5d metal that is really a metal, as many ruthenates and molybdates are."]}, "run_times": {"this_property": ["HSE06 single point with band energies (20 atoms, 36 k-points, bands at 7 k-points, spin-polarised): 63 s on 16 vCPUs (AMD EPYC).", "PBEsol+U single point (20 atoms, 12 k-points, spin-polarised): 11 s on 4 vCPUs (AMD EPYC).", "HSE06 single point (20 atoms, 36 k-points, spin-polarised): 3.5 min on 16 vCPUs (AMD EPYC).", "r²SCAN+U single point with independent-particle optics, 2 runs (20 atoms, 150 k-points, spin-polarised): 55 s (1 k-point for the optics, 68 empty bands) and 29 min (96 empty bands) on 16 vCPUs (AMD EPYC).", "Together these used 9.2 vCPU-hours."]}}